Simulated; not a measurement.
{"formula": "Zn2PN3", "space_group": "Cmc2_1", "property": "band gap", "method": {"name": "HSE06, without phonons or spin–orbit coupling, but for the values that name the coupling", "program": "dft"}, "notes": ["HSE06's band edges were sought on its k-mesh, at points where the ground state's bands lie at or near their edges, and where its own levels pointed to a narrower gap. So a place that symmetry doesn't fix is usually taken from those bands, and is only rough.", "Coordinates of k are in the reciprocal axes of the conventional cell."], "values": {"band_gap_eV": 4.17, "gap_type": "indirect", "valence_top_at": "near k = (0, 0.67, 0)", "conduction_bottom_at": "Γ", "least_direct_gap_eV": 4.97, "least_direct_gap_at": "Γ", "band_gap_with_spin_orbit_eV": 4.17}, "measured": ["The measured optical gap is 3.7 eV, at an unstated temperature, by diffuse reflectance spectroscopy, on a powder, taken here to be of the form with space group Cmc2_1 (Mallmann et al., Chemistry – A European Journal, 2018).", "A measured optical gap includes the effect of vibrations, which usually narrow it, by as much as 1 eV in the widest gaps. The exciton's binding lowers it too, and only some calculations include that. It can lie above a calculated one where the gap is indirect or forbidden, or where it is read from a Tauc plot, which depends on the kind of transition that is assumed.", "Measured: band gap 3.8 eV (powder, 295 K, diffuse reflectance)."], "structure": {"cell": {"a": 9.329, "b": 5.448, "c": 4.931}, "sites": [["Zn", "8b", 0.1649, 0.1593, 0], ["P", "4a", 0, 0.3401, 0.4871], ["N", "4a", 0, 0.3811, 0.8335], ["N", "8b", 0.1445, 0.1958, 0.4043]], "relaxed_in": "r²SCAN", "starting_structure": "a calculated one from the Materials Project"}, "ground_state": {"method": "r²SCAN", "program": "dft", "energy_above_hull_meV_per_atom": 0, "band_gap_eV": 3.12, "magnetic_order": "none"}, "notes_on_the_results": {"notes": ["Spin–orbit coupling doesn't change the gap in r²SCAN on this structure, and so is taken not to change HSE06's."], "on_the_method": {"known_error": "In our tests on crystals other than halides to which it gave 4 to 6 eV, HSE06 missed 14 measured band gaps by 0.4 eV on average, nearly always too narrow, and 28 edges of absorption by as much, either way."}}, "run_times": {"this_property": ["HSE06 single point (12 atoms, 48 k-points): 24 s on 16 vCPUs (AMD EPYC).", "r²SCAN+SOC single point with band energies (12 atoms, 72 k-points, with a search for the band edges): 52 s on 16 vCPUs (AMD EPYC).", "Together these used 20 vCPU-minutes.", "Of these, the runs added for a study of the band edges with spin–orbit coupling used 14 vCPU-minutes."]}}